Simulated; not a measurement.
{"formula": "RbK2ZnCl5", "space_group": "I4/mcm", "property": "Bader charges", "method": {"name": "r²SCAN+rVV10, with Bader's analysis of the density", "program": "our DFT code", "known_error": "In our tests on over 100 crystals, our DFT code's and VASP's mean charges of an element differed by 0.01 e in the median, and by about 0.3 e at most, in perchlorates, where our DFT code's match a calculation with all the electrons."}, "notes": ["Sites are numbered by element in the order of the structure's list, and are given only where an element's atoms differ by 0.05 e or more.", "A Bader charge is not an oxidation state: in a salt it's usually smaller, and in an alloy it also counts how the atoms share the space.", "Our own script averages the atoms' charges, and gives any maximum of the density on a bond between two like atoms of a non-metal or metalloid to those atoms.", "The remaining notes are on the crystal's structure and ground state.", "The gap of a halide in r²SCAN+rVV10 is typically 25 to 35% too narrow, by our tests."], "values": {"mean_charges_e": {"Rb": 0.88, "K": 0.86, "Zn": 1.16, "Cl": -0.75}, "charges_of_unlike_sites_e": {"Cl1": -0.85, "Cl2": -0.72}, "mean_basin_volumes_Å3": {"Rb": 27.7, "K": 20.3, "Zn": 12.2, "Cl": 32.9}}, "structure": {"cell": {"a": 8.402, "c": 13.883}, "sites": [["Rb", "4a", 0, 0, 0.25], ["K", "8h", 0.16, 0.66, 0], ["Zn", "4b", 0, 0.5, 0.25], ["Cl", "4c", 0, 0, 0], ["Cl", "16l", 0.1481, 0.6481, 0.3513]], "relaxed_in": "r²SCAN+rVV10", "starting_structure": "a calculated one from the Alexandria database"}, "ground_state": {"method": "r²SCAN+rVV10", "program": "our DFT code", "energy_above_hull_meV_per_atom": 0, "magnetic_order": "none"}, "run_times": {"this_property": ["Our DFT code, r²SCAN+rVV10 single point with Bader charges (18 atoms, 75 k-points): 27 s on 4 vCPUs (Intel Xeon)."]}}